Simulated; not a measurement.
{"formula": "ZrTi2Nb2", "space_group": "P2/c", "property": "Bader charges", "method": {"name": "r²SCAN, with Bader's analysis of the density", "program": "our DFT code", "known_error": "In our tests on over 100 crystals, our DFT code's and VASP's mean charges of an element differed by 0.01 e in the median, and by about 0.3 e at most, in perchlorates, where our DFT code's match a calculation with all the electrons."}, "notes": ["A Bader charge is not an oxidation state: in a salt it's usually smaller, and in an alloy it also counts how the atoms share the space.", "Our own script averages the atoms' charges, and gives any maximum of the density on a bond between two like atoms of a non-metal or metalloid to those atoms.", "Electrons between the atoms, as in an electride, count as an atom's unless the density has a maximum there."], "caution": "The crystal's structure or ground state is in some doubt; see the notes after the results.", "values": {"mean_charges_e": {"Zr": 0.55, "Ti": 0.6, "Nb": -0.88}, "mean_basin_volumes_Å3": {"Zr": 18.3, "Ti": 14.1, "Nb": 23.5}}, "structure": {"cell": {"a": 5.715, "b": 4.875, "c": 7.83, "beta": 120.99}, "sites": [["Zr", "2e", 0, 0.1968, 0.25], ["Ti", "4g", 0.2118, 0.2976, 0.6625], ["Nb", "4g", 0.3975, 0.2396, 0.0555]], "relaxed_in": "r²SCAN", "starting_structure": "a calculated one from the Alexandria database"}, "ground_state": {"method": "r²SCAN", "program": "our DFT code", "energy_above_hull_meV_per_atom": 92, "magnetic_order": "antiferromagnetic", "kind_of_order_is_decided_in_this_method": false}, "notes_on_the_results": {"notes": ["The remaining notes are on the crystal's structure and ground state.", "The crystal's relaxation began in space group C2/m with 5 atoms in the primitive cell, and didn't keep that symmetry.", "The magnetic order is undecided, since the lowest states are too close to rank with confidence. DFT often gives a metal weak moments that the real one lacks, so this one's may not be real."]}, "run_times": {"this_property": ["Our DFT code, r²SCAN single point with Bader charges (20 atoms, 240 k-points, spin-polarised): 1.8 min on 16 vCPUs (AMD EPYC)."]}}